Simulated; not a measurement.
{"formula": "K2CuNbS4", "space_group": "Fddd", "property": "an insulator's gap by GW with its levels iterated, and r²SCAN's screening held", "method": {"name": "evGW₀, starting from the crystal as relaxed in r²SCAN+rVV10", "program": "VASP 6.6.1; our DFT code", "as_run": ["evGW₀, by VASP on top of our DFT code's G₀W₀, on the structure that r²SCAN+rVV10 relaxed in our DFT code, without spin–orbit coupling or phonons. The levels in G are iterated, while the orbitals and the screening stay r²SCAN's."], "by_quantity": ["band gap, least direct gap: evGW₀"], "in_general": "The quasiparticle levels are put back into the Green's function until they reproduce themselves, while the orbitals and the screening stay r²SCAN's. That suits s and p semiconductors, and fails where r²SCAN's bands are poor. Spin–orbit coupling and phonons are left out. On nine simple solids it missed measured gaps, with phonons' effect removed, by 0.1 eV on average and 0.4 at worst. Our DFT code calculates the first step and VASP the further cycles. Our own scripts extrapolate the first step in plane waves and k-points, add the cycles' change, and interpolate onto denser bands."}, "notes": ["evGW₀, by VASP on top of our DFT code's G₀W₀, on the structure that r²SCAN+rVV10 relaxed in our DFT code, without spin–orbit coupling or phonons. The levels in G are iterated, while the orbitals and the screening stay r²SCAN's."], "structure": {"origin_choice": 2, "cell": {"a": 5.525, "b": 12.969, "c": 22.868}, "sites": [["K", "16g", 0.125, 0.125, 0.446], ["Cu", "8a", 0.125, 0.125, 0.125], ["Nb", "8b", 0.125, 0.125, 0.625], ["S", "32h", 0.1196, 0.2732, 0.9313]], "relaxed_in": "r²SCAN+rVV10", "starting_structure": "a measured one from the Crystallography Open Database"}, "values": {"band_gap_by_evGW₀_in_eV": 3.48, "least_direct_gap_by_evGW₀_in_eV": 3.68}, "notes_on_the_results": {"notes": ["Band gap by evGW₀: 3.48 eV, indirect, from a point near k = (0.47, 0, 0) to Γ. The least direct gap is 3.68 eV, at a point near k = (0.47, 0, 0). Here k is in the reciprocal axes of the conventional cell.", "Between the two edge states r²SCAN gives a gap of 2.21 eV, one step of GW from it gives 3.19 and evGW₀ gives 3.48.", "One step keeps only the share Z of the correction, 0.72 at the top and 0.76 at the bottom, and iterating the levels restores part of the rest.", "Convergence: the first step is our DFT code's, extrapolated in its k-mesh and basis, with a remainder that is fitted to higher cutoffs in small cells. What the cycles add to it is VASP's, on 5 k-points with the screening cut off at 100 eV. The numerical error is about ±0.09 eV, its largest part from the first step's extrapolations."], "on_the_method": {"caveats": ["The numerical error is about ±0.09 eV, its largest part from the first step's extrapolations."], "uncertainty_of_the_calculation": {"band gap": "0.09 eV"}}}, "run_times": {"this_calculation": ["Our DFT code, G₀W₀@r²SCAN quasiparticle energies with their ground state, 3 runs (16 atoms): from 13 s (3 k-points, 1,004 bands, 100 eV screening cutoff) to 50 s (9 k-points, 1,004 bands, 100 eV screening cutoff) on 4 vCPUs, summing to 1.8 min.", "Our DFT code, G₀W₀@r²SCAN quasiparticle energies with their ground state, 2 runs (16 atoms): 18 s (15 k-points, 1,004 bands, 100 eV screening cutoff) and 21 s (3 k-points, 2,045 bands, 165 eV screening cutoff) on 16 vCPUs (AMD EPYC).", "Our DFT code, G₀W₀@r²SCAN quasiparticle energies with their ground state (16 atoms, 3 k-points, 3,974 bands, 260 eV screening cutoff): 1.7 min on 60 vCPUs (AMD EPYC).", "Our DFT code, r²SCAN+rVV10 single point with band energies (16 atoms, 20 k-points, bands at 5 k-points): 10 s on 4 vCPUs (Intel Xeon)."]}}